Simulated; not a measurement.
{"formula": "Tl2Rh2US6", "space_group": "C2/m", "property": "magnetic ground state among collinear orders", "method": {"name": "r²SCAN", "program": "dft", "known_error": "On compounds of Ce, Yb and the actinides in our tests, it told rightly whether a magnet has a net moment or is an antiferromagnet in 29 of 41, and gave moments to 30 of 43 that have no magnetic order. Its competing phases and elements may have used any of our builds. Put on one zero, their energies agreed within 0.13 meV per atom in nine of ten, but about one magnetic run in fifty ended in another state."}, "notes": ["The moments are spins alone, and a site's is that within a sphere whose radius is about 0.4 of its atom's shortest bond.", "The values with spin–orbit coupling rest on a further run, with no atom moved and the spins started along c. All the others leave it out. A small change in an actinide's spin doesn't show that the coupling matters little.", "A partly filled 5f shell has several states in r²SCAN, and a calculation can end in one that is up to 0.1 eV per atom above the lowest, with another gap and another ranking of the magnetic orders.", "The moments on uranium are the spins alone, without the orbital moment, which opposes the spin and is usually as large or larger. The real moments on uranium, and their order, may be quite different, or they may vanish.", "r²SCAN puts the filled 5f levels of uranium too high and the empty ones too low, so the real gap may be much wider than r²SCAN's."], "caution": "Some of these results are doubtful; see the notes after them.", "structure": {"cell": {"a": 6.13, "b": 10.824, "c": 7.907, "beta": 103.58}, "sites": [["Tl", "4g", 0, 0.1554, 0], ["Rh", "4h", 0, 0.3343, 0.5], ["U", "2c", 0, 0, 0.5], ["S", "4i", 0.315, 0, 0.3171], ["S", "8j", 0.2361, 0.1836, 0.6825]], "relaxed_in": "r²SCAN", "starting_structure": "a calculated one from the Alexandria database"}, "values": {"magnetic_order": "antiferromagnetic", "kind_of_order_is_decided_in_this_method": true, "net_moment_μB_per_formula_unit": 0.0, "site_moments_μB": {"U": [1.68, -1.68]}, "with_spin_orbit": {"sizes_of_spin_moments_μB": {"U": 1.51}}, "without_it_on_the_same_k_points": {"sizes_of_spin_moments_μB": {"U": 1.68}}, "list_of_orders": [{"order": "the ground state's order (spins opposed in all of the U–U pairs at 6.13 Å, half at 6.22 Å and none at 7.91 Å)", "energy_meV_per_magnetic_atom": -4.7}, {"order": "spins opposed in all of the U–U pairs at 6.13 Å, half at 6.22 Å and all at 7.91 Å", "energy_meV_per_magnetic_atom": -4.1}, {"order": "parallel spins", "energy_meV_per_magnetic_atom": 0}, {"order": "spins opposed in none of the U–U pairs at 6.13 Å, all at 6.22 Å and all at 7.91 Å", "energy_meV_per_magnetic_atom": 4.0}]}, "ground_state": {"method": "r²SCAN", "program": "dft", "energy_above_hull_meV_per_atom": 30}, "notes_on_the_results": {"notes": ["By their coarse meshes of k-points, the list's energies can be several meV off.", "Spins are opposed in all of the U–U pairs at 6.13 Å and in half at 6.22 Å. The spins form alternating (110) layers, 5.2 Å apart. With its spins parallel, the net moment is 1.86 μB per formula unit, which counts the spin outside the spheres too.", "This is the lowest state found from seven collinear starts. The list's distances and energies, per U, are from rougher runs with fewer k-points, on the structure relaxed from parallel spins. With the two compared states relaxed and with the full k-points, this state lies 4.1 meV per U below parallel spins. The list leaves out further states, from +4.2 up."]}}